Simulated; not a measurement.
{"formula": "AcPdI", "space_group": "R-3m", "property": "orbital make-up of the electronic states", "method": {"name": "r²SCAN+rVV10, with Löwdin's projections of the states", "program": "our DFT code", "known_error": "In our tests on 61 crystals, our DFT code and VASP agreed within 0.05 eV on a centre and 1 point on a share nine times in ten, but another choice of orbitals often changes a share by 10 to 60% of itself, and typically moves a centre by 0.1 eV, or by 0.3 for an early metal's d and 0.7 for a metal's p."}, "notes": ["Our DFT code projects the states on free atoms' orbitals, made orthogonal by Löwdin's method, and our own script averages over energy, so counts and shares are approximate.", "A shell's centre is the mean energy of the middle 80% of its filled states, over all its element's atoms, and its marks are the means around their 10% and 90% points. Its count includes its share of the bonds, so a formally empty shell has one too.", "Energies are from the valence-band top, and states are counted down to −12 eV, or −17 for Ac 6d and I 5p. A shell may have gaps between its marks, so its centre is a mean and needn't be a level. Weight in a distant band can pull a mark far out, and the centre too.", "The shares of the highest filled and the lowest empty state are means over any states that are degenerate with them. Those within 0.3 eV can differ, since a flatter band nearby can outweigh that state.", "The rest of the states lies in shells that aren't named, such as most elements' outer s, or in no orbital, as between the atoms. Most metals' empty p shells aren't projected on, so their neighbours' counts and shares take in part of that weight.", "The d shell of Ac is wide enough to take in part of the neighbours' states, so its weight in the filled states can be too high.", "The f shell of Ac is empty in the free atom, so its count is mixed in from other states, and its weight in the filled states depends much on the projection.", "r²SCAN puts the empty f levels of Ac too low, so their share of the lowest empty states can be too high.", "These states are calculated without spin–orbit coupling, which would split I 5p."], "caution": "The crystal's structure or ground state is in some doubt; see the notes after the results.", "structure": {"cell": {"a": 4.539, "c": 35.253}, "sites": [["Pd", "6c", 0, 0, 0.1582], ["Ac", "6c", 0, 0, 0.4441], ["I", "6c", 0, 0, 0.2857]], "relaxed_in": "r²SCAN+rVV10", "starting_structure": "a calculated one from the Alexandria database"}, "values": {"filled_shells": {"Pd 4d": {"electrons_per_atom": 9.3, "centre_eV": -2.9, "lower_mark_eV": -4.0, "upper_mark_eV": -1.5}, "Ac 6d": {"electrons_per_atom": 1.9, "centre_eV": null, "lower_mark_eV": null, "upper_mark_eV": -0.3}, "Ac 5f": {"electrons_per_atom": 0.3, "centre_eV": -2.85, "lower_mark_eV": -4.1, "upper_mark_eV": -0.8}, "I 5p": {"electrons_per_atom": 5.2, "centre_eV": -3.61, "lower_mark_eV": -4.5, "upper_mark_eV": -2.7}}, "shares_within_0.3_eV_of_the_valence_band_top_percent": {"Ac 6d": 46, "Pd 4d": 18, "I 5p": 6, "Ac 5f": 4, "the rest": 25}, "shares_within_0.3_eV_of_the_conduction_band_bottom_percent": {"Ac 6d": 61, "Pd 4d": 11, "I 5p": 7, "Ac 5f": 5, "the rest": 16}, "shares_of_the_highest_filled_state_percent": {"Ac 6d": 48, "Pd 4d": 15, "I 5p": 6, "Ac 5f": 4, "the rest": 26}, "shares_of_the_lowest_empty_state_percent": {"Ac 6d": 76, "Pd 4d": 11, "I 5p": 6, "Ac 5f": 1, "the rest": 7}}, "ground_state": {"method": "r²SCAN+rVV10", "program": "our DFT code", "energy_above_hull_meV_per_atom": 22, "magnetic_order": "none"}, "notes_on_the_results": {"notes": ["Part of Ac 6d lies far down, among the s bands, which pull its lower mark down to −7.9 eV, and can pull its centre too, which comes out at −2.96 eV, so neither is given as a value.", "The remaining notes are on the crystal's structure and ground state.", "In r²SCAN+rVV10, a gap as narrow as this crystal's is often half the real one, or less."]}, "run_times": {"this_property": ["Our DFT code, r²SCAN+rVV10 single point with density of states (6 atoms, 8×8×8 k-mesh, 14×14×14 k-mesh for the density of states): 17 s on 16 vCPUs (AMD EPYC)."]}}